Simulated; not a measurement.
{"property": "capture of carriers at a defect's level", "host": "wurtzite AlN", "formula": "AlN", "space_group": "P6_3mc", "defect": "Y on a site of Al next to a vacancy of Al", "symbol": "Y_Al–v_Al", "level": "(+1/0)", "method": "Every value is calculated by DFT, and not measured, in our plane-wave PAW DFT code. Each is under its method's name: the screened hybrid HSE06; DD-r²SCAN, which is r²SCAN with a share of 1/ε∞ = 0.236 of unscreened exact exchange; the middle-range hybrid HISS; or plain r²SCAN, whose gap is too narrow. The cell has 160 sites, on r²SCAN's lattice, with one mean-value k-point and smooth cutoffs centred on 480 eV (HSE06 and HISS) and 510 eV (DD-r²SCAN and r²SCAN). Each charge's start came from a search of many sites, shapes and spins in r²SCAN and HSE06, on an earlier build, or from further HSE06 relaxations that bettered it. HSE06 relaxed those starts. To find two states that a downhill path joins, one charge's structure is then given the other charge and relaxed. Each method relaxed both states at those spins, and followed each along the line through the minima, with closed shells kept unpolarised. Lower electronic states were searched for at both minima's structures, and not at the other points. The points take a looser SCF tolerance than the default, which moved a test's energy by under 0.2 meV. Where the carrier leaves its orbital on the defect, the difference of the two curves is extended as a straight line. Levels have Kumagai and Oba's correction (Phys. Rev. B 89, 195205), and count from that method's own band edges. The ions beyond the cell are added, as a second vibration that a point charge displaces, to the relaxation energies, Huang–Rhys factors, light, barriers and cross-sections. Cross-sections follow Alkauskas, Yan and Van de Walle (Phys. Rev. B 90, 075202), on each method's anharmonic curves. All take HSE06's electron–phonon coupling with the bands within 26 meV of the edge, uncorrected for the cell's charge, and a point charge's Sommerfeld factor at HSE06's harmonic mean mass. That analysis is by our own code. There is no spin–orbit coupling, dispersion term, vibrational entropy or narrowing of the gap by vibrations.", "lab_check": {"result": "This kind missed most of the marks that were set before it was compared with measurements. Only its levels passed. The figures are HSE06's, mostly for Si, Ge and GaN, and no gate oxide or silicon nitride was checked.", "levels": "Passed in HSE06 and DD-r²SCAN, and missed in the other two. 55 of 57 were found, and missed by 0.13 eV on average (10% of the gap), and by up to 0.67. DD-r²SCAN's missed by 0.13, HISS's by 0.18 and r²SCAN's by 0.28. Differences within a host missed by 0.14 eV, which is 90% of their mean size, though those over 0.2 eV had the right sign in 93% of pairs. The only three in oxides (Ga₂O₃ and ZnO) were all about 0.4 eV too shallow (34 to 71% of their depth). HSE06's gaps of GaN and AlN are 8% too narrow, and the other hybrids' 5 to 16% too wide. Oxides' gaps may be further off.", "relaxation_energies": "Missed. 20 were too large by 0.17 eV on average (53% of the measured mean), as an offset and not a factor, and the other hybrids' were larger still. In GaN about 0.07 eV of that comes from how the measured ones are defined. Changes within a host were good to 28%, and those over 0.1 eV had the right sign in 96% of pairs. Ten phonon energies were 37% too low, largely as they leave out the ions beyond the cell.", "light": "Missed. All 16 energies were too low, by 0.45 eV on average (17%; DD-r²SCAN's missed by 12% and HISS's by 11%) and by up to 1.3 in ZnO, though changes over 0.2 eV within a host all had the right sign. Ten widths in GaN were within 11% on average, but their order was unreliable.", "cross_sections": "Missed badly. 30 of 44 got a value. The 16 that release under three times their relaxation energy were off by a median factor of 10, and by up to 10⁵. The other 14 were off by a median factor of about 6,000, and by up to 10¹⁰ or more, nearly all too low, as were all 7 at attractive centres.", "barriers": "Missed. The cross-sections' own had a value for only 11, which missed by 0.02 eV on average, or as much as their size. Of the 16 classical barriers on the curves, 8 were under 0.1 eV, and the rest were 0.12 to 2.3 eV. So a high barrier or a small cross-section here doesn't show that the real capture is slow."}, "known_error": "A random sample, of 69 levels of 25 defects, was repeated in HSE06 in a cell about twice as large, at one k-point. In gaps over 2 eV the levels moved by 0.3% of the gap on average, the relaxation energies by 1.5% of their mean and the barriers by 5% of theirs. In narrower gaps those were 1.3%, 7% and 27%, the last mostly in a few cases. Cross-sections typically moved under twofold, but at worst by over 10⁵ (in Ge). By the later, fuller set of those repeats, about one in nine distances between the minima, and one in seven Huang–Rhys factors, moved by 10% or more. Searching 26 crossings in all coordinates changed their barriers by about 20% of their mean, and lowered 5 by over 0.1 eV. In a small cell, VASP's HSE06 repeated 172 sums of the two relaxation energies to 0.3% of their mean in the wider gaps, and to 0.5% in the narrower. In one more it ended in another electronic state, and was 55% higher. A barrier that rests on an extended curve is rough. Searching 61 defects again, with three times the random moves, found a lower state at 7 of their 183 stable charges (4%).", "definitions": "Q is the mass-weighted distance along the straight line from the higher charge's minimum (x = 0) to the lower's (x = 1). A charge's relaxation energy is its energy at the other's structure above its own minimum. Its phonon energy is from the cell's curvature along Q about that minimum, and its Huang–Rhys factor counts the phonons in its relaxation. A barrier on the curves is the least classical energy at which the two states meet, with the carrier at its band's edge. Tunnelling or a crossing off the line can make a real activation energy far lower, and a repulsive centre's field adds to it. Marcus's is (released − λ)²/4λ, for the mean relaxation energy λ, where the two are within twofold. A capture is inverted if it releases more than the final charge's relaxation energy. Light's energies are vertical ones, between the level and that band's edge. They're given where they lie in the gap and both charges keep the carrier on the defect, and don't show that it glows. A width is at half height, for a Gaussian. It takes one vibration along the line for all those in the cell, and so is narrower than they would give wherever soft and stiff ones both take part. A cross-section is for direct capture by many phonons alone, into one final structure, and is the coefficient over √(3kT/m), with the density-of-states mass. It leaves out capture through excited or hydrogen-like states, other vibrations, Auger capture and light, so a real one can be far larger. The carrier is taken to be in its band, though many oxides trap holes by themselves. A host's atom between the sites, with an empty site beside it, has sometimes just swung aside by about 1 Å, with its bonds whole. A small v is a vacancy.", "notes_with_values_in_HSE06_unless_they_name_another_method": ["Some of these results are doubtful; see the notes after them."], "band_gap_eV": {"HSE06": 5.59, "DD-r²SCAN": 6.65, "HISS": 6.62, "r²SCAN": 4.91}, "level_above_valence_band_eV": {"HSE06": 3.33, "DD-r²SCAN": 3.79, "HISS": 3.86, "r²SCAN": 2.72}, "distance_between_the_minima_u½Å": {"HSE06": 2.16, "DD-r²SCAN": 2.16, "HISS": 2.13, "r²SCAN": 2.21}, "longest_move_of_an_atom_Å": {"HSE06": 0.22, "DD-r²SCAN": 0.22, "HISS": 0.23, "r²SCAN": 0.24}, "part_of_each_relaxation_energy_from_ions_beyond_the_cell_eV": 0.2, "states": [{"charge": 1, "net_spin_μB": 2, "structure_in_HSE06": "One Y lies 0.48 Å from a 4-fold site of Al, with 5 N at 2.15 to 2.83 Å. A 4-fold site of Al is empty, 2.66 Å from the Y. Of the host's other atoms, these have drawn together: N–N from 3.11 to 1.38 Å. Of the host's other atoms, these have drawn apart: Al–N from 1.89 to 3.10 Å.", "relaxation_energy_eV": {"HSE06": 1.21, "DD-r²SCAN": 1.28, "HISS": 1.31, "r²SCAN": 1.2}, "phonon_energy_meV": {"HSE06": 42, "DD-r²SCAN": 44, "HISS": 45, "r²SCAN": 41}, "Huang_Rhys_factor": {"HSE06": 26.0, "DD-r²SCAN": 27.0, "HISS": 27.0, "r²SCAN": 26.0}}, {"charge": 0, "net_spin_μB": 3, "structure_in_HSE06": "One N lies between the sites, with 1 N at 1.37 Å and 2 Al at 1.97 to 1.99 Å. One Y lies 0.41 Å from a 4-fold site of Al, with 5 N at 2.15 to 2.85 Å. A 4-fold site of Al is empty, 1.50 Å from the N and 2.74 Å from the Y. A 4-fold site of N is empty, 1.15 Å from the N and 4.39 Å from the Y. The two empty sites are 1.89 Å apart. Those two atoms are 3.45 Å apart.", "relaxation_energy_eV": {"HSE06": 1.17, "DD-r²SCAN": 1.25, "HISS": 1.29, "r²SCAN": 1.13}, "phonon_energy_meV": {"HSE06": 44, "DD-r²SCAN": 45, "HISS": 47, "r²SCAN": 43}, "Huang_Rhys_factor": {"HSE06": 24.0, "DD-r²SCAN": 25.0, "HISS": 25.0, "r²SCAN": 24.0}}], "electron_capture": {"reaction": "Y_Al–v_Al(+1) + e⁻ → Y_Al–v_Al(0)", "centre": "attractive", "energy_released_eV": {"HSE06": 2.27, "DD-r²SCAN": 2.86, "HISS": 2.76, "r²SCAN": 2.19}, "barrier_rests_on_an_extended_curve_in": "HSE06, DD-r²SCAN, HISS and r²SCAN", "barrier_on_the_curves_eV": {"HSE06": "0.3 to 0.5, by where the extension begins", "DD-r²SCAN": "0.5 to 1.0, by where the extension begins", "HISS": "0.4 to 0.8, by where the extension begins", "r²SCAN": "0.2 to 0.6, by where the extension begins"}, "Marcus's_barrier_eV": {"HSE06": 0.24, "DD-r²SCAN": 0.5, "HISS": 0.41, "r²SCAN": 0.23}, "emitted_light_eV": {"HSE06": 1.1, "DD-r²SCAN": 1.61, "HISS": 1.48, "r²SCAN": 1.06}, "its_width_at_0_K_eV": {"HSE06": 0.55, "DD-r²SCAN": 0.59, "HISS": 0.6, "r²SCAN": 0.53}, "absorbed_light_that_frees_the_carrier_eV": {"HSE06": 3.48, "DD-r²SCAN": 4.14, "HISS": 4.07, "r²SCAN": 3.39}, "no_cross_section": "The curves give none."}, "hole_capture": {"reaction": "Y_Al–v_Al(0) + h⁺ → Y_Al–v_Al(+1)", "centre": "neutral", "energy_released_eV": {"HSE06": 3.33, "DD-r²SCAN": 3.79, "HISS": 3.86, "r²SCAN": 2.72}, "barrier_rests_on_an_extended_curve_in": "HSE06, DD-r²SCAN, HISS and r²SCAN", "barrier_on_the_curves_eV": {"HSE06": 1.18, "DD-r²SCAN": 1.55, "HISS": 1.5, "r²SCAN": 0.58}, "Marcus's_barrier_eV": {"HSE06": 0.96, "DD-r²SCAN": 1.25, "HISS": 1.26, "r²SCAN": 0.52}, "emitted_light_eV": {"HSE06": 2.11, "DD-r²SCAN": 2.51, "HISS": 2.54, "r²SCAN": 1.51}, "its_width_at_0_K_eV": {"HSE06": 0.6, "DD-r²SCAN": 0.62, "HISS": 0.63, "r²SCAN": 0.59}, "absorbed_light_that_frees_the_carrier_eV": {"HSE06": 4.49, "DD-r²SCAN": 5.04, "HISS": 5.14, "r²SCAN": 3.84}, "direct_multiphonon_cross_section_at_300_K_cm²": {"HSE06": 2e-24, "DD-r²SCAN": "under 1e-24", "HISS": "under 1e-24", "r²SCAN": 7.7e-21}, "in_HSE06": {"coupling_eV_per_u½Å": 0.0056, "coupling_taken_at": "Y_Al–v_Al(+1)", "Sommerfeld_factor_at_300_K": 1.0, "coefficient_at_300_K_cm³_per_s": 1.9e-17, "cross_section_cm²": {"150 K": "under 1e-24", "450 K": 1.6e-23}, "its_activation_energy_near_300_K_eV": 0.11}}, "agreement_between_methods": {"the_level_lies": {"in the gap's upper half": "HSE06, DD-r²SCAN, HISS and r²SCAN"}, "the_electron's_capture_is": {"inverted": "HSE06, DD-r²SCAN, HISS and r²SCAN"}, "the_hole's_capture_is": {"inverted": "HSE06, DD-r²SCAN, HISS and r²SCAN"}, "range_of_λ_among_the_hybrids_as_percent_of_its_mean": 9}, "atoms_in_HSE06": {"orbital_that_takes_the_carrier": "By Löwdin's projections at x = 0.5 and one k-point, which can make like atoms differ, it has 38% on Al5 (mostly p), 9% on Al4 (mostly p), 9% on N2 (mostly s), 6% on Al3 (mostly p) and 6% on N10 (mostly p), and 7% on the half of the atoms that is furthest from the defect.", "bonds_and_near_distances_that_change_most_Å_from_+1_to_0": ["N1–Y1 2.377 → 2.277", "N5–N2 3.302 → 3.217", "N5–N1 3.281 → 3.357", "N2–N3 3.233 → 3.161", "Al1–N1 2.041 → 1.970", "Al5–N8 1.802 → 1.872", "Al5–N9 1.824 → 1.893", "N10–Al6 1.931 → 1.871", "N1–Al2 1.995 → 1.937"], "shortest_distances_between_a_vacancy's_neighbours_Å": ["N–N 1.38 → 1.37 (3.11 in the perfect crystal)", "N–N 3.23 → 3.16 (3.11 in the perfect crystal)", "N–N 3.19 → 3.26 (3.11 in the perfect crystal)", "N–N 3.30 → 3.22 (3.07 in the perfect crystal)", "N–N 3.28 → 3.36 (3.07 in the perfect crystal)", "N–N 3.39 → 3.39 (3.07 in the perfect crystal)"], "columns": "atom | place at x = 0, in Å from the defect's middle | move to x = 1, in Å | moments at x = 0 and 1, in μB | Bader charges likewise", "nearest_atoms": ["Y1 | -0.68 -1.14 -0.08 | -0.03 -0.06 0.00 | 0.04 0.05 | 2.04 2.04", "N1 | -0.71 1.14 -0.73 | -0.12 -0.17 -0.02 | 0.32 0.28 | -1.28 -1.38", "N2 | -0.03 2.35 -0.74 | -0.09 -0.20 0.04 | 0.44 0.59 | -1.17 -1.14", "N3 | 2.32 0.14 -0.54 | 0.00 0.01 0.00 | 0.05 0.07 | -2.37 -2.37", "N4 | 0.87 -2.54 -0.57 | 0.01 -0.01 -0.01 | 0.00 0.00 | -2.33 -2.34", "N5 | 0.67 1.14 2.25 | 0.01 0.01 0.00 | 0.68 0.68 | -1.79 -1.80", "N6 | -0.86 -1.51 2.10 | 0.00 0.00 0.01 | 0.00 0.00 | -2.36 -2.37", "N7 | -2.46 -2.44 -0.53 | -0.03 -0.01 -0.02 | 0.00 0.00 | -2.36 -2.36", "Al1 | -0.82 0.41 -2.63 | -0.02 -0.03 0.00 | 0.02 0.02 | 2.46 2.47", "Al2 | -2.51 1.35 0.10 | -0.02 -0.02 -0.01 | 0.02 0.02 | 2.46 2.46", "Al3 | 0.63 2.84 -2.52 | 0.03 -0.01 0.13 | 0.02 0.12 | 2.47 2.44", "Al4 | -1.03 3.81 0.09 | 0.11 -0.04 -0.01 | 0.03 0.14 | 2.47 2.42", "Al5 | 2.47 3.92 0.18 | -0.20 -0.03 -0.08 | 0.02 0.33 | 2.43 1.92", "N8 | 3.79 2.91 -0.51 | -0.02 0.03 0.01 | 0.00 0.03 | -2.48 -2.49", "N9 | 2.22 3.83 1.99 | 0.02 0.02 0.01 | 0.01 0.04 | -2.48 -2.50", "N10 | 2.23 5.59 -0.50 | 0.05 0.07 0.00 | 0.00 0.06 | -2.48 -2.50", "Al6 | 3.80 6.54 0.08 | 0.01 0.01 0.01 | 0.00 0.01 | 2.48 2.48"]}, "curves_in_HSE06": {"columns": "x | Q in u½Å | the cell's energy in eV above its own minimum, of Y_Al–v_Al(+1) | of Y_Al–v_Al(0). Brackets mark a point that the curve leaves out, as one charge's electrons are changing their state there or before it, and a dash one that wasn't obtained.", "points": ["-1.68 | -3.62 | 2.586 | –", "-1.21 | -2.62 | 1.390 | –", "-0.79 | -1.69 | 0.593 | (2.238)", "-0.37 | -0.81 | 0.137 | (1.623)", "0.00 | 0.00 | 0.000 | 0.966", "0.25 | 0.54 | 0.063 | 0.566", "0.50 | 1.08 | 0.252 | 0.259", "0.75 | 1.62 | 0.568 | 0.066", "1.00 | 2.16 | 1.012 | 0.000", "1.36 | 2.95 | 1.882 | 0.147", "1.74 | 3.75 | 3.006 | 0.605", "2.11 | 4.56 | (4.024) | 1.401", "2.51 | 5.43 | – | 2.595"]}, "repeats": {"HSE06_in_72_sites_at_one_k_point": {"note": "A relaxation energy is a rough one, from an extended curve.", "level_above_valence_band_eV": 3.25, "distance_u½Å": 2.12, "relaxation_energies_eV": [1.21, 1.23], "barriers_eV": {"hole": 1.08}}, "HSE06_in_320_sites_at_one_k_point": {"level_above_valence_band_eV": 3.34, "distance_u½Å": 2.25, "relaxation_energies_eV": [1.22, 1.18], "barriers_eV": {"electron": "0.2 to 0.5, by where the extension begins", "hole": 1.2}, "cross_sections_at_300_K_cm²": {"hole": 1.1e-24}}, "electron's_barrier_in_HSE06_by_a_search_in_all_coordinates_eV": "0.35, by extrapolation"}, "host_crystal": {"primitive_cell_Å": ["3.1071 0.0000 0.0000", "-1.5536 2.6908 0.0000", "0.0000 0.0000 4.9789"], "supercell_matrix": [[-4, 0, 0], [1, -2, 2], [2, 5, 0]], "nearest_image_Å": 12.4, "means_over_directions_in_r²SCAN": {"optical_permittivity": 4.24, "static_permittivity": 8.23, "mean_longitudinal_optical_phonon_meV": 113}, "masses_of_one_band_and_valley_in_HSE06": {"electron": {"density_of_states": 0.3, "harmonic_mean": 0.3}, "hole": {"density_of_states": 1.6, "harmonic_mean": 0.64}}}, "notes_on_the_results": {"notes_with_values_in_HSE06_unless_they_name_another_method": ["The search for starts, in HSE06 or r²SCAN, met a state a little under its own lowest Y_Al–v_Al(+1), at this charge or another, in which the host had rearranged further or another defect had formed. That state wasn't taken as a start.", "This Y_Al–v_Al(0) lies 2.01 eV above the lowest that was found at that charge, and so is metastable. The level between the two charges' lowest states is at 1.31 eV from the valence band's edge.", "At its own structure Y_Al–v_Al(0) has a lower electronic state than the one whose values are given: by 0.41 eV in HSE06 (net spin 1 μB) and 0.47 eV in r²SCAN (net spin 1 μB).", "At the other charge's structure Y_Al–v_Al(0) has a lower electronic state than the one whose values are given: by 2.32 eV in HSE06 (net spin 1 μB), 2.24 eV in DD-r²SCAN (net spin 1 μB), 2.36 eV in HISS (net spin 1 μB) and 2.31 eV in r²SCAN (net spin 1 μB).", "In HSE06, DD-r²SCAN, HISS and r²SCAN the range of the electron's barrier includes an extension from a point at which two orbitals seem to mix, which tends to be too high."]}, "run_times": ["HSE06 relaxation and search for lower electronic states in our DFT code, 4 runs (159 atoms): 21 to 30 s each on one H100.", "HSE06 in our DFT code: both charges' relaxations, the points of both curves, and the searches for lower electronic states, 3 runs (71 to 319 atoms): 82 to 369 s each on one H100.", "HSE06 relaxation of the perfect supercell, and band edges in the primitive cell, in our DFT code, 3 runs (72 to 320 atoms): 11 to 24 s each on one H200.", "HSE06 electron–phonon couplings with the band edges in our DFT code, 2 runs (159 to 319 atoms): 102 to 318 s each on one H100.", "DD-r²SCAN in our DFT code: both charges' relaxations, the points of both curves, and the searches for lower electronic states (159 atoms): 180 s on one H100.", "DD-r²SCAN relaxation of the perfect supercell, and band edges in the primitive cell, in our DFT code (160 atoms): 17 s on one H200.", "HISS in our DFT code: both charges' relaxations, the points of both curves, and the searches for lower electronic states (159 atoms): 199 s on one H100.", "HISS relaxation of the perfect supercell, and band edges in the primitive cell, in our DFT code (160 atoms): 34 s on one H200.", "r²SCAN in our DFT code: both charges' relaxations, the points of both curves, and the searches for lower electronic states (159 atoms): 934 s on 32 vCPUs (AMD EPYC 9755).", "r²SCAN relaxation of the perfect supercell, and band edges in the primitive cell, in our DFT code (160 atoms): 12 s on one H200.", "HSE06 search for the two states' crossing in all coordinates, in our DFT code (159 atoms): 215 s on one H100.", "two points in the RPA on HSE06's orbitals in our DFT code, in the small cell, 2 runs (71 atoms): 129 to 131 s each on one H100."]}